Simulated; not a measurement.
{"formula": "BaZrWO6", "space_group": "P-31c", "property": "barrier to an ion's migration", "of": {"ion": "Ba", "charge": 2, "mechanism": "interstitial", "path": "the easiest"}, "method": {"name": "r²SCAN in a supercell, on paths from nudged elastic bands in the learned potential PET-MAD", "program": "The DFT code, with UPET 0.3.1 and ASE 3.30 for the paths", "known_error": "For insulators' own interstitials we have compared only four barriers with measurements, and plain r²SCAN was 0.2 to 0.4 eV too low for F in three fluorites, and 0.06 for Ag in AgBr."}, "notes": ["The barrier is the least energy, above the lowest form of one isolated interstitial, at which the hops that were found join into an endless path. The energy to make the interstitial, its binding to other defects, and zero-point motion are left out.", "The supercell has 54 atoms and repeats every 9.4 Å, with the crystal's lattice held. The interstitial is made by adding Ba²⁺, against a uniform background charge, so no polaron goes with it.", "The potential's own figures, the hops' lengths and the size corrections come from structures that the learned potential PET-MAD relaxed and DFT didn't. The potential was trained on r²SCAN, and has no notion of charge.", "Each energy has its own size correction, for the strain between the defect and its periodic copies, which the potential finds in a cell of 324 atoms.", "The search follows a limited number of forms and hops, and can miss a lower path.", "Fixed settings of the search for hops, unless a run says otherwise: BFGS relaxes the defect's forms to 0.015 eV/Å or for 150 steps, whichever comes first. Each hop is first relaxed halfway along, in up to 5 of the roomiest ways past the atoms in between. Only hops that may bear on a barrier, and a few more, get a band, by one of those ways. Another way gets one only if its middle lies below that band's top, so a lower way can be missed. A band starts with 5 to 9 images between its ends, and has springs of 1 eV/Å² and the improved tangent. FIRE moves it to 0.3 eV/Å or for 25 steps, and then, with its top image climbing and looser limits for the others, to 0.04 eV/Å or for 80 steps. A band that passes a resting place is split there. A top image that hasn't settled is then moved on its own, by BFGS. A hop is given up if its ends relax to other places, if over 0.12 eV/Å is left on its top image, or if an atom jumps over 2.2 Å between images. In a larger cell BFGS relaxes each form and saddle to 0.01 eV/Å or for 110 steps, with a saddle kept from moving along its unstable mode, or along its band if none is found. It counts as lost there if its fastest atom's distance to one of its 4 nearest neighbours changes by over 0.3 Å. Any band still running 120 minutes into the search is stopped, and so is any relaxation at 180 minutes.", "Fixed settings of the denser bands in PET-MAD: up to 12 hops that still have no saddle, and may decide the easiest path or the barrier that was asked for, get such bands from two starts, and keep the lower. Those have 7 to 35 images between their ends, whatever number the run has set, and springs of 5 eV/Å². FIRE moves them whole for up to 250 steps, and only then do their top images climb, by BFGS. They are given up 220 minutes into the search, and in this potential the search's other two limits on time are 180 minutes longer than usual.", "Fixed settings of DFT's correction of a hop: it takes up to 10 quasi-Newton steps, which start from the potential's force constants and move no atom over 0.2 Å. They end once the next is predicted to change the energy by under 0.02 eV, or 0.06 after the last that is allowed, and that change is added. A saddle whose first forces reach 0.15 eV/Å (rms) is also tested by a step off it, if any step is left.", "The values leave out spin–orbit coupling.", "The remaining notes are on the crystal's structure and ground state.", "In a wide-gap oxide of Ti, V, Nb, Ta, Mo or W, the gap in r²SCAN is typically 0 to 15% below the measured edge of absorption, by our tests."], "values": {"barrier_eV": 0.65, "path_crosses_the_crystal": "in the ab plane", "hops_calculated_in_DFT": [{"between": "two like interstitial sites", "length_Å": 3.12, "direction": "along ⟨1 −1 0⟩", "saddle_above_the_lowest_form_eV": 0.65}], "neighbours_of_the_moving_ion": {"at_the_limiting_saddle": "4 O at 2.43 to 2.84 Å, 6 more O at 3.01 to 3.47 Å and 2 W at 3.53 Å", "nearest_other_atom_there": "Ba at 3.44 Å", "nearest_O_there_had_they_not_moved": "1.81 to 2.92 Å"}, "size_correction_in_the_barrier_eV": -0.11, "by_the_learned_potential_alone": {"barrier_eV": 0.58, "energies_along_the_limiting_hop_without_size_correction_eV": [0.01, 0.1, 0.39, 0.7, 0.39, 0.1, 0.0], "limiting_hop_bows_by_Å": 0.0}}, "structure": {"cell": {"a": 5.416, "c": 11.268}, "sites": [["Ba", "2b", 0, 0, 0], ["Zr", "2c", "1/3", "2/3", 0.25], ["W", "2d", "2/3", "1/3", 0.25], ["O", "12i", 0.0226, 0.4018, 0.6517]], "relaxed_in": "r²SCAN", "starting_structure": "a calculated one from the Alexandria database"}, "ground_state": {"method": "r²SCAN", "program": "dft", "energy_above_hull_meV_per_atom": 91, "magnetic_order": "none"}, "notes_on_the_results": {"notes": ["As the potential relaxes it, without DFT, the interstitial is at (0.33, 0.67, 0.00), with 6 O at 2.56 to 2.59 Å, 1 W at 3.30 Å, 1 Zr at 3.32 Å and 3 Ba at 3.68 Å.", "On the potential's interstitial and saddle, r²SCAN found forces of 0.21 eV/Å (rms). Relaxing them in r²SCAN moved atoms by up to 0.06 Å. That took 1 step for the interstitial and 1 step for the saddle.", "Of 5 candidate hops, the potential has a finished band for each. With no correction for the cell's size, it has the limiting hop's top at 0.70 eV. The lowest hops that this calculation left to the potential are one in which 2 atoms move together, by 3.12 and 3.12 Å, with its top at 1.04 eV; one of 5.72 Å along c, at 3.62 eV by a path that bows 3.1 Å; one of 5.55 Å along c, at 3.63 eV by a path that bows 3.1 Å.", "Joining hops into one network in all three directions takes 3.53 eV, by a calculation that rests partly on structures which only the potential relaxed. The search tries no hop longer than 6.3 Å, and the 3.53 eV hop is nearly that long, so it may have missed a lower path. As the potential relaxes it, the path of the 3.53 eV hop bows 3.1 Å, so there may be other ways between its ends, which weren't followed.", "In the supercell the potential has 0.70 eV for the saddle that limits its own easiest path, and on the same structures, with no atom moved, a second potential, PET-OMat, has 0.81 eV."]}, "run_times": {"this_property": ["The learned potential PET-MAD, relaxations and nudged elastic bands for an interstitial's hops, then single points of the smaller cell in PET-OMat (55 atoms, at least 5 paths, minima and saddles relaxed again with 325 atoms): 11 min on 16 vCPUs (AMD EPYC).", "The learned potential PET-MAD, finite-difference Hessian to precondition DFT's steps, 2 runs (55 atoms): 35 s each on 4 vCPUs (Intel Xeon).", "r²SCAN single point, 5 runs (55 atoms, 1 k-point, charged cell): 16 to 26 s each on 4 vCPUs (Intel Xeon), summing to 1.8 min.", "Together these used 3.1 vCPU-hours."]}}